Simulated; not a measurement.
{"fragment": "CH3C(CH2)O", "formula": "C3H5O", "face": "Mo(110)", "about": "Part of a network of reactions for the thermal atomic layer deposition of Mo on itself. The slab was cut from the crystal at rev-vdW-DF2's lattice (a = 3.149 Å), and is 6.7 Å thick, with its lowest 50% of atoms held. In rev-vdW-DF2's tests of this slab with Cl, CO and an adatom, a finer k-mesh than the energies' moved an energy of adsorption by up to 0.03 eV (1.5%), a wider cell (where the site was the same) by 0.02 eV (0.8%), and more held layers by 0.02 eV (0.9%), where the percentages are of those energies' mean size. ", "method": "Plane-wave PAW DFT. rev-vdW-DF2 made the structures and vibrations, from starts that learned potentials proposed, and r²SCAN+rVV10, optB88-vdW and RPBE are single points on those structures. optB88-vdW is close kin to rev-vdW-DF2, so their agreement shows little, and RPBE has no dispersion, so it binds large fragments too weakly. A star marks what is adsorbed. Each fragment is alone in its cell on a clean face, where a film that grows is crowded and rough. Energies are electronic, with no zero-point energy unless they say so. The slab is Mo64, with its lowest 32 atoms held, in a cell of 1.12 nm² by 25 Å, with a dipole correction. Its k-mesh is 2×2 shifted for structures and 3×3 for energies, which are extrapolated from a Gaussian smearing of 0.2 eV. Each energy had a search for lower electronic states. rev-vdW-DF2's also tested for a magnet, and the other methods have spin only where it found one. Free molecules and solids were relaxed in rev-vdW-DF2 too, in cells and meshes of their own, and each method has one cutoff for them and the slab. Atoms count as bonded within 1.22 times the sum of their covalent radii plus 0.1 Å, and hollows of different stacking aren't told apart. Wavenumbers are with the slab held still, so by the reduced mass the stretch of a bond to one of its atoms is too low, by up to about half where that atom is much the lighter.", "search": "The learned potential PET-MAD relaxed 112 starts, which were made by docking it at random sites. It then tried 64 changes to the lowest. Another learned potential relaxed 144 more starts. DFT relaxed 5 of the proposed structures.", "known_errors": ["Against 9 binding energies of H, O and small molecules on Ru, Rh and Ir, derived from measurements, the mean absolute error was 0.33 eV (29% of the mean size) in rev-vdW-DF2, 0.49 (43%) in r²SCAN+rVV10, 0.33 (29%) in optB88-vdW and 0.29 (25%) in RPBE. In rev-vdW-DF2, all of them were too strong. RPBE's error is mostly that of NH₃ and two alkanes, which it binds too weakly or not at all. In rev-vdW-DF2, 7 differences between them of over 0.2 eV (0.61 on average) were 25% off, and 100% had the right sign. So rev-vdW-DF2 missed our pass mark (0.2 eV and 25%, with differences under 50% off and 85% right in sign). Trends between faces are barely tested. No measured case had a halogen, a precursor or a large ligand, or was on Mo or a compound.", "A random 75 early fragments were searched again, about three times as hard and from another seed. In rev-vdW-DF2 that found a state over 0.1 eV lower (3% of a mean formation energy) in 6 of them, by at most 0.8 eV. The larger ones among them had had about 50 to 65 starts on PET-MAD, where later ones have 112."], "formation_energy_eV": {"reaction": "3 CH4(g) + H2O(g) → CH3C(CH2)O* + 4.5 H2(g)", "rev-vdW-DF2": 0.99, "r²SCAN+rVV10": 1.17, "optB88-vdW": 0.97, "RPBE": 2.51, "range": "1.54 eV, 109% of their mean size (0.20 eV without RPBE)", "signs": "agree"}, "in_rev-vdW-DF2": {"bonded": "C to 2 Mo; H to 1 Mo; C to 1 Mo; O to 2 Mo", "bonds_to_the_slab_Å": {"C1–Mo(s)": [2.3, 2.4], "H3–Mo(s)": [2.12], "C4–Mo(s)": [2.37], "O9–Mo(s)": [2.13, 2.18]}, "own_bonds_Å": {"C1–H2": 1.1, "C1–H3": 1.14, "C1–C4": 1.45, "C4–C5": 1.51, "C5–H6": 1.1, "C5–H7": 1.1, "C5–H8": 1.1, "C4–O9": 1.39}, "bader_charge_e": -1.03, "bader_charges_e": {"C1": -0.36, "H2": 0.04, "H3": -0.01, "C4": 0.33, "C5": 0.04, "H6": 0.01, "H7": 0.02, "H8": 0.01, "O9": -1.1}, "work_function_eV": {"clean": 4.84, "with_it": 4.39}, "d_band_centre_of_the_bonded_atoms_when_clean_eV": -0.21, "largest_move_of_a_slab_atom_Å": 0.12, "wavenumbers_cm-1": "93 126 189 206 226 280 325 467 488 512 646 760 952 965 984 1037 1155 1222 1341 1352 1417 1423 2529 2911 2986 3019 3025", "poses_and_their_eV_above_it_on_the_structures_mesh": [["C to 2 Mo; H to 1 Mo; C to 1 Mo; O to 2 Mo", 0.0], ["C to 2 Mo; C to 1 Mo; O to 2 Mo", 0.14], ["C to 3 Mo; H to 1 Mo; C to 1 Mo; O to 2 Mo", 0.15], ["C to 2 Mo (×2); O to 3 Mo", 0.38]], "structure_Å": "C1 0.00 0.00 1.93; H2 0.79 0.40 2.58; H3 -0.07 -1.13 2.07; C4 -1.29 0.65 2.08; C5 -1.55 1.62 3.21; H6 -0.69 2.28 3.35; H7 -1.71 1.05 4.14; H8 -2.44 2.23 3.01; O9 -2.41 -0.09 1.70; Mo(s) -0.29 1.21 0.00; Mo(s) 0.64 -1.39 0.08; Mo(s) -3.09 1.14 0.10; Mo(s) -2.14 -1.46 0.03"}, "run_times": ["a search for a fragment's poses with the learned potential PET-MAD (73 atoms): 268 s on 16 vCPUs (AMD EPYC).", "relaxations with a learned potential, and not DFT (73 atoms): 16 s on one shared H100.", "rev-vdW-DF2 relaxation of a slab, 6 runs (64 to 73 atoms): 29 to 180 s each on 16 vCPUs (AMD EPYC).", "rev-vdW-DF2 single point on a slab, with a search for lower electronic states, 3 runs (64 to 73 atoms): 20 to 458 s each on 16 vCPUs (AMD EPYC).", "r²SCAN+rVV10 single point on a slab, with a search for lower electronic states, 2 runs (64 to 73 atoms): 166 to 206 s each on 16 vCPUs (AMD EPYC).", "optB88-vdW single point on a slab, with a search for lower electronic states, 2 runs (64 to 73 atoms): 41 to 75 s each on 16 vCPUs (AMD EPYC).", "RPBE single point on a slab, with a search for lower electronic states, 2 runs (64 to 73 atoms): 45 to 69 s each on 16 vCPUs (AMD EPYC).", "rev-vdW-DF2 force constants of an adsorbate by finite differences in the DFT code, 2 runs (73 atoms): 378 to 658 s each on 16 vCPUs (AMD EPYC)."]}